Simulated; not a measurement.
{"property": "adsorption energy", "adsorbate": "ZnEt2", "adsorbate_name": "diethylzinc", "adsorbate_formula": "C4H10Zn", "surface": "bare hexagonal La₂O₃(0001)", "series": ["Adsorption of ZnEt2 on bare oxides, changing the oxide", "Adsorption of ZnEt2 on hexagonal La₂O₃(0001), changing how the surface is ended"], "definition": "The energy of the slab with one adsorbate, less those of the relaxed clean slab and the free adsorbate, so that a negative one means binding. It has no zero-point, thermal or spin–orbit term.", "method": "Plane-wave PAW DFT, with a dipole correction and Gaussian smearing of 0.01 eV, extrapolated to none. r²SCAN+rVV10 relaxed the slabs at a cutoff of 570 eV with the Γ point. rev-vdW-DF2, RPBE-D3, HSE06-D3 and ωB97M-V are self-consistent single points on those structures, at 510 eV (570 for ωB97M-V). D3 is the dftd3 library's, with zero damping for RPBE and Becke–Johnson damping for HSE06. The free adsorbate is in a box, at Γ, relaxed from a conformer that the learned potential OrbMol chose. The DFT code's cutoffs are the middle of a smooth edge, and its single points have its search for lower electronic states. The slab's runs have no spin, and that with the adsorbate was tested for a magnetic state.", "slab": "The slab was cut from the bulk crystal, with 2 layers of five planes, of which the lowest is held. Its back is bare and relaxed. Its cell has 54 O and 36 La, and one adsorbate on one side, which is 0.83 per nm².", "search": "The learned potential PET-MAD with D3 and another learned potential proposed poses from 240 starts and 48 further moves. DFT took a few steps in 10 trials, and went on to relax 4. The search was for the whole molecule, and didn't look for its reactions, whose products may lie much lower. Starts were put in contact, so a barrier may lie between the gas and a structure here.", "known_errors": "Against 25 measured energies of small molecules on bare MgO, TiO₂ and ZnO, r²SCAN+rVV10 passed our check. It missed them by 0.12 eV on average (20% of their mean), always binding too strongly, and changes between like cases by 0.08 eV (23%). The other methods' errors in the energies were 9% in rev-vdW-DF2, 17% in RPBE-D3, 24% in HSE06-D3 and 19% in ωB97M-V. None of those adsorbates had Zn, so this case counts as unchecked. In 76 adsorptions of molecules on silicon and, less often, its oxide and nitride, mostly weak ones, the mean differences from our values corrected to CCSD(T) were 8% (0.05 eV) for r²SCAN+rVV10, 10% for rev-vdW-DF2, 12% for ωB97M-V, 15% for RPBE-D3 and 17% for HSE06-D3. In 70 random cases, two searches that were at least as thorough as this one differed by over 0.05 eV in five (by up to 1.2 eV, or about 50%), and in a sixth only one of them found a minimum with the molecule whole. So a lower structure is missed in a few per cent or more. In 25 cases, 1.3 to 2 times the area moved the energy by 0.02 eV on average (1%), and 0.19 at most. In 27 cases on nine crystalline faces, a slab half as thick again moved it by 0.01 eV on average (1%) and 0.08 at most, but on rutile TiO₂(110) the thickness moved it by up to 0.3 eV (12%).", "adsorption_energy_eV": {"r²SCAN+rVV10": -1.17, "rev-vdW-DF2": -0.81, "RPBE-D3": -0.73, "HSE06-D3": -1.35, "ωB97M-V": -1.15}, "agreement": "The 5 functionals agree on the sign. They span 0.62 eV, or 53% of r²SCAN+rVV10's value.", "log10_of_the_desorption_rate_per_s": {"about": "Only an estimate, which takes the binding energy for the barrier. Its prefactor of 1e16 per second is assumed, and could be off by two or three powers of ten. Each 0.1 eV of error in the energy is about another, and r²SCAN+rVV10 mostly binds too strongly, so the true rate is probably higher, and may lie outside the range. A reaction may come first.", "150 °C": {"r²SCAN+rVV10": 2, "range_over_the_functionals": [0, 7]}, "300 °C": {"r²SCAN+rVV10": 6, "range_over_the_functionals": [4, 10]}}, "in_r²SCAN+rVV10": {"geometry": {"about": "A bond here is a distance within 0.4 Å of the sum of two covalent radii, or 0.3 Å with H.", "binding": "Its Zn is bonded to 1 O of the surface; 2 of its H are each bonded to 1 La of the surface; 2 of its C are each bonded to 1 La of the surface.", "bonds_to_the_surface": {"adsorbate Zn (which had bonds to 2 C) to surface O (which had bonds to 3 La)": {"ang": [2.07], "bond_index_ICOBI": [0.12]}, "adsorbate H (which had bonds to 1 C) to surface La (which had bonds to 6 O)": {"ang": [2.67, 2.67], "bond_index_ICOBI": [0.04, 0.04]}, "adsorbate C (which had bonds to 1 C, 2 H and 1 Zn) to surface La (which had bonds to 6 O)": {"ang": [3.22, 3.22], "bond_index_ICOBI": [0.13, 0.13]}}, "height_of_its_lowest_Zn_over_the_outermost_O_ang": 2.08, "its_most_changed_bonds_free_and_adsorbed_ang": {"Zn–C": [[1.93, 1.981], [1.93, 1.98]]}, "angles_free_and_adsorbed_deg": {"at its bonded Zn": [[179.8], [147.9]]}, "largest_move_in_the_slab_but_for_H_ang": {"O": 0.13}, "shortest_distance_to_its_periodic_images_ang": 4.89}, "parts_of_the_energy_eV": {"straining_the_slab": 0.11, "straining_the_adsorbate": 0.37, "between_its_periodic_images_without_the_slab": 0.0, "joining_the_two_in_those_shapes": -1.65}, "rVV10's_term_within_the_whole_eV": -0.46, "bader_charges_e": {"net_on_the_adsorbate's_atoms": -0.09, "at_its_closest_bonds_before_and_after": {"adsorbate Zn (which had bonds to 2 C)": [0.78, 0.85], "surface O (which had bonds to 3 La)": [-1.38, -1.37], "adsorbate H (which had bonds to 1 C)": [-0.03, -0.07], "adsorbate C (which had bonds to 1 C, 2 H and 1 Zn)": [-0.31, -0.32]}}, "dipole_of_the_free_adsorbate_debye": 0.04, "shift_of_the_vacuum_level_on_adsorption_eV": 0.23, "other_relaxed_structures": [{"binding": "Its Zn is bonded to 1 O of the surface; 2 of its H are each bonded to 1 La of the surface; 2 of its C are each bonded to 1 La of the surface.", "closest_bonds": ["adsorbate Zn (which had bonds to 2 C) to surface O (which had bonds to 3 La), 2.06 Å", "adsorbate H (which had bonds to 1 C) to surface La (which had bonds to 6 O), 2.65 Å"], "energy_from_the_same_zero_eV": -1.14}], "structure": {"about": "In Å, from the slab's nearest atom, with z along the outward normal.", "cell_ang": [[11.786, 0.0, 0.0], [-5.893, 10.207, 0.0], [0.0, 0.0, 34.0]], "adsorbate": ["Zn -0.63 0.37 1.94", "C 1.81 1.71 2.63", "C 0.31 2.02 2.49", "H 2.41 2.59 2.88", "H 1.99 0.97 3.42", "H 2.24 1.28 1.71", "H 0.18 2.93 1.88", "H -0.09 2.31 3.46", "C -0.57 -2.42 2.62", "C -1.59 -1.28 2.49", "H 0.16 -2.21 3.41", "H -1.04 -3.38 2.87", "H 0.01 -2.58 1.70", "H -2.44 -1.62 1.88", "H -2.04 -1.08 3.46"], "nearest_atoms_of_the_slab": ["O 0.00 0.00 0.00", "La -1.99 -1.15 -0.71", "La 0.00 2.30 -0.71", "O 1.97 -3.40 -0.14", "O 3.93 0.00 -0.14", "O -1.98 -3.43 -0.23", "O 1.98 3.43 -0.23", "O -1.98 3.41 -0.15", "O -3.94 0.01 -0.15", "La 0.01 -4.55 -0.72", "La 3.95 2.27 -0.72", "La 1.98 -1.14 -0.74"]}}, "orbital_levels_from_the_vacuum_eV": {"about": "A thin slab's edges differ from a thick crystal's, and may be those of either face. An empty level within 1.2 eV of the vacuum is left out.", "r²SCAN+rVV10": {"clean_slab_over_the_whole_zone": {"highest_filled": -5.74, "lowest_empty": -1.34}, "free_adsorbate": {"highest_filled": -5.64}, "clean_slab_on_the_mesh": {"highest_filled": -5.81, "lowest_empty": -1.34}, "with_the_adsorbate_on_the_mesh": {"highest_filled": -5.48, "lowest_empty": -1.59, "shares_of_those_on_the_adsorbate": [0.89, 0.03]}}, "HSE06": {"clean_slab_over_the_whole_zone": {"highest_filled": -6.36}, "free_adsorbate": {"highest_filled": -6.17}, "clean_slab_on_the_mesh": {"highest_filled": -6.44}, "with_the_adsorbate_on_the_mesh": {"highest_filled": -6.01, "lowest_empty": -1.27, "shares_of_those_on_the_adsorbate": [0.91, 0.03]}}}, "runs_below": "They are those on the slab with its adsorbate, and any that ran out of memory. The references' had like inputs, and are left out with their warnings. The first steps were stopped after six on purpose, which the DFT code can call a failure.", "run_times": ["run in the DFT code that needed more memory, 3 runs: 34 to 94 s each on 8 vCPUs (AMD EPYC).", "relaxations with a learned potential, and not DFT (105 atoms): 37 s on one shared H100.", "search for poses with the learned potential PET-MAD-S 1.6.0 and D3 (105 atoms): 785 s on 16 vCPUs (Intel Xeon).", "r²SCAN+rVV10 first steps from several poses in the DFT code, 3 runs (105 atoms): 193 to 772 s each on 8 vCPUs (AMD EPYC, Intel Xeon).", "r²SCAN+rVV10 relaxation, 4 runs (105 atoms): 44 to 468 s each on 8 vCPUs (AMD EPYC, Intel Xeon).", "r²SCAN+rVV10 single point, 2 runs (105 atoms): 112 to 174 s each on 16 vCPUs (AMD EPYC, Intel Xeon).", "rev-vdW-DF2 and RPBE single points (105 atoms): 52 s on 8 vCPUs (AMD EPYC).", "HSE06 single point (105 atoms): 15 s on one H200.", "ωB97M-V single point (105 atoms): 27 s on one H200."]}